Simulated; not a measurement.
{"formula": "(H3O)2SO4·6H2O", "space_group": "Cc", "property": "electric field gradients and quadrupole couplings", "method": {"name": "r²SCAN+rVV10", "program": "dft", "known_error": "In our tests on 74 crystals, 83 quadrupole couplings of various elements lay typically 10% from the measured ones, and within 25% four times in five, though small ones can be far off."}, "notes": ["The gradients are for atoms at rest. Vzz is the tensor's principal value of largest size. A coupling is the size of eQVzz/h, for the isotope's tabulated quadrupole moment Q (Stone, IAEA, INDC(NDS)-0833, 2021). A site's number counts its element's sites in the structure's order.", "Our tests had no ²H. Where water or a CH₃, NH₃ or NH₄ group turns, a measured coupling is an average, and can be far smaller.", "The remaining notes are on the crystal's structure and ground state.", "In a crystal of molecules, the gap in r²SCAN+rVV10 was typically 35 to 45% narrower than by G₀W₀ in our tests."], "caution": "Some of these results are doubtful; see the notes after them.", "structure": {"cell": {"a": 10.336, "b": 10.328, "c": 11.463, "beta": 116.11}, "sites": [["H", "4a", 0, 0.009, 0], ["H", "4a", 0.0035, 0.2943, 0.2564], ["H", "4a", 0.0156, 0.3823, 0.8191], ["H", "4a", 0.0453, 0.4887, 0.5969], ["H", "4a", 0.0691, 0.3575, 0.537], ["H", "4a", 0.0769, 0.0151, 0.1976], ["H", "4a", 0.1564, 0.1571, 0.5667], ["H", "4a", 0.1604, 0.0612, 0.0574], ["H", "4a", 0.1735, 0.2599, 0.8886], ["H", "4a", 0.2063, 0.3903, 0.8382], ["H", "4a", 0.223, 0.2441, 0.4945], ["H", "4a", 0.2919, 0.2366, 0.0958], ["H", "4a", 0.348, 0.263, 0.7031], ["H", "4a", 0.3467, 0.1343, 0.0263], ["H", "4a", 0.3634, 0.1386, 0.3385], ["H", "4a", 0.456, 0.0081, 0.3986], ["H", "4a", 0.473, 0.4516, 0.2538], ["H", "4a", 0.5032, 0.3863, 0.7747], ["S", "4a", 0.2637, 0.3704, 0.2967], ["O", "4a", 0.0508, 0.0182, 0.2736], ["O", "4a", 0.0967, 0.0017, 0.5727], ["O", "4a", 0.1088, 0.394, 0.2139], ["O", "4a", 0.1313, 0.3235, 0.8167], ["O", "4a", 0.1955, 0.2441, 0.5663], ["O", "4a", 0.2587, 0.1721, 0.0256], ["O", "4a", 0.2797, 0.2497, 0.3725], ["O", "4a", 0.3259, 0.4819, 0.3848], ["O", "4a", 0.3419, 0.3536, 0.2155], ["O", "4a", 0.4217, 0.0699, 0.321], ["O", "4a", 0.446, 0.2703, 0.7763], ["O", "4a", 0.4993, 0.071, 0.0229]], "relaxed_in": "r²SCAN+rVV10", "starting_structure": "a calculated one from the Materials Project"}, "values": {"sites": {"H1": {"Vzz_1e21_V_per_m2": 3.18, "asymmetry": 0.11, "isotope": "2H", "quadrupole_coupling_size_MHz": 0.22, "highest_NQR_line_MHz": 0.171}, "H2": {"Vzz_1e21_V_per_m2": 3.22, "asymmetry": 0.12, "isotope": "2H", "quadrupole_coupling_size_MHz": 0.222, "highest_NQR_line_MHz": 0.173}, "H3": {"Vzz_1e21_V_per_m2": 0.76, "asymmetry": 0.36, "isotope": "2H", "quadrupole_coupling_size_MHz": 0.053, "highest_NQR_line_MHz": 0.044}, "H4": {"Vzz_1e21_V_per_m2": 3.21, "asymmetry": 0.11, "isotope": "2H", "quadrupole_coupling_size_MHz": 0.222, "highest_NQR_line_MHz": 0.173}, "H5": {"Vzz_1e21_V_per_m2": 2.87, "asymmetry": 0.1, "isotope": "2H", "quadrupole_coupling_size_MHz": 0.198, "highest_NQR_line_MHz": 0.154}, "H6": {"Vzz_1e21_V_per_m2": 2.07, "asymmetry": 0.15, "isotope": "2H", "quadrupole_coupling_size_MHz": 0.143, "highest_NQR_line_MHz": 0.113}, "H7": {"Vzz_1e21_V_per_m2": 3.16, "asymmetry": 0.11, "isotope": "2H", "quadrupole_coupling_size_MHz": 0.218, "highest_NQR_line_MHz": 0.17}, "H8": {"Vzz_1e21_V_per_m2": 2.88, "asymmetry": 0.1, "isotope": "2H", "quadrupole_coupling_size_MHz": 0.199, "highest_NQR_line_MHz": 0.154}, "H9": {"Vzz_1e21_V_per_m2": 2.94, "asymmetry": 0.11, "isotope": "2H", "quadrupole_coupling_size_MHz": 0.203, "highest_NQR_line_MHz": 0.158}, "H10": {"Vzz_1e21_V_per_m2": 3.24, "asymmetry": 0.12, "isotope": "2H", "quadrupole_coupling_size_MHz": 0.224, "highest_NQR_line_MHz": 0.175}, "H11": {"Vzz_1e21_V_per_m2": 3.33, "asymmetry": 0.11, "isotope": "2H", "quadrupole_coupling_size_MHz": 0.23, "highest_NQR_line_MHz": 0.179}, "H12": {"Vzz_1e21_V_per_m2": 3.3, "asymmetry": 0.1, "isotope": "2H", "quadrupole_coupling_size_MHz": 0.228, "highest_NQR_line_MHz": 0.177}, "H13": {"Vzz_1e21_V_per_m2": 2.88, "asymmetry": 0.12, "isotope": "2H", "quadrupole_coupling_size_MHz": 0.199, "highest_NQR_line_MHz": 0.155}, "H14": {"Vzz_1e21_V_per_m2": 3.13, "asymmetry": 0.11, "isotope": "2H", "quadrupole_coupling_size_MHz": 0.216, "highest_NQR_line_MHz": 0.168}, "H15": {"Vzz_1e21_V_per_m2": 2.5, "asymmetry": 0.15, "isotope": "2H", "quadrupole_coupling_size_MHz": 0.173, "highest_NQR_line_MHz": 0.136}, "H16": {"Vzz_1e21_V_per_m2": 1.99, "asymmetry": 0.15, "isotope": "2H", "quadrupole_coupling_size_MHz": 0.137, "highest_NQR_line_MHz": 0.108}, "H17": {"Vzz_1e21_V_per_m2": 2.52, "asymmetry": 0.15, "isotope": "2H", "quadrupole_coupling_size_MHz": 0.174, "highest_NQR_line_MHz": 0.137}, "H18": {"Vzz_1e21_V_per_m2": 0.69, "asymmetry": 0.39, "isotope": "2H", "quadrupole_coupling_size_MHz": 0.048, "highest_NQR_line_MHz": 0.04}, "S": {"Vzz_1e21_V_per_m2": 0.51, "asymmetry": 0.74, "isotope": "33S", "quadrupole_coupling_size_MHz": 0.85, "highest_NQR_line_MHz": 0.462}, "O1": {"Vzz_1e21_V_per_m2": -11.0, "asymmetry": 0.33, "Vzz_axis": "at 73° to the line to its nearest atom, an H", "isotope": "17O", "quadrupole_coupling_size_MHz": 6.82, "highest_NQR_line_MHz": 2.0}, "O2": {"Vzz_1e21_V_per_m2": -10.9, "asymmetry": 0.88, "Vzz_axis": "at 88° to the line to its nearest atom, an H", "isotope": "17O", "quadrupole_coupling_size_MHz": 6.76, "highest_NQR_line_MHz": 1.82}, "O3": {"Vzz_1e21_V_per_m2": 13.2, "asymmetry": 0.18, "Vzz_axis": "towards a neighbouring S", "isotope": "17O", "quadrupole_coupling_size_MHz": 8.2, "highest_NQR_line_MHz": 2.44}, "O4": {"Vzz_1e21_V_per_m2": -11.6, "asymmetry": 0.75, "Vzz_axis": "at 81° to the line to its nearest atom, an H", "isotope": "17O", "quadrupole_coupling_size_MHz": 7.17, "highest_NQR_line_MHz": 1.98}, "O5": {"Vzz_1e21_V_per_m2": -11.5, "asymmetry": 0.89, "Vzz_axis": "at 90° to the line to its nearest atom, an H", "isotope": "17O", "quadrupole_coupling_size_MHz": 7.12, "highest_NQR_line_MHz": 1.92}, "O6": {"Vzz_1e21_V_per_m2": -11.4, "asymmetry": 0.9, "Vzz_axis": "at 90° to the line to its nearest atom, an H", "isotope": "17O", "quadrupole_coupling_size_MHz": 7.06, "highest_NQR_line_MHz": 1.9}, "O7": {"Vzz_1e21_V_per_m2": 13.4, "asymmetry": 0.23, "Vzz_axis": "towards a neighbouring S", "isotope": "17O", "quadrupole_coupling_size_MHz": 8.27, "highest_NQR_line_MHz": 2.46}, "O8": {"Vzz_1e21_V_per_m2": 13.2, "asymmetry": 0.15, "Vzz_axis": "towards a neighbouring S", "isotope": "17O", "quadrupole_coupling_size_MHz": 8.19, "highest_NQR_line_MHz": 2.44}, "O9": {"Vzz_1e21_V_per_m2": 13.3, "asymmetry": 0.21, "Vzz_axis": "towards a neighbouring S", "isotope": "17O", "quadrupole_coupling_size_MHz": 8.26, "highest_NQR_line_MHz": 2.45}, "O10": {"Vzz_1e21_V_per_m2": -11.0, "asymmetry": 0.31, "Vzz_axis": "at 73° to the line to its nearest atom, an H", "isotope": "17O", "quadrupole_coupling_size_MHz": 6.83, "highest_NQR_line_MHz": 2.01}, "O11": {"Vzz_1e21_V_per_m2": -11.5, "asymmetry": 0.75, "Vzz_axis": "at 80° to the line to its nearest atom, an H", "isotope": "17O", "quadrupole_coupling_size_MHz": 7.1, "highest_NQR_line_MHz": 1.96}, "O12": {"Vzz_1e21_V_per_m2": -10.9, "asymmetry": 0.88, "Vzz_axis": "at 88° to the line to its nearest atom, an H", "isotope": "17O", "quadrupole_coupling_size_MHz": 6.75, "highest_NQR_line_MHz": 1.82}}}, "ground_state": {"method": "r²SCAN+rVV10", "program": "dft", "energy_above_hull_meV_per_atom": 1, "magnetic_order": "none"}, "notes_on_the_results": {"notes": ["By Löwdin's projections, O3's p orbital along the axis of Vzz holds 1.45 electrons, and the two across it 1.79 each on average; O7's p orbital along the axis of Vzz holds 1.45 electrons, and the two across it 1.79 each on average; O9's p orbital along the axis of Vzz holds 1.45 electrons, and the two across it 1.79 each on average. These counts move charge from anions to cations, so they compare only between sites with like neighbours, and to about 0.03 electron. In our tests such counts followed large changes of a gradient, but not always those of about 10%.", "Where the asymmetry is near 1, Vzz's sign and axis say little."]}, "run_times": {"this_property": ["r²SCAN+rVV10 single point with electric field gradients (62 atoms, 72 k-points): 26 s on 16 vCPUs (AMD EPYC).", "r²SCAN+rVV10 single point (62 atoms, 72 k-points): 35 s on 16 vCPUs (AMD EPYC).", "Together these used 16 vCPU-minutes."]}}